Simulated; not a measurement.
{"formula": "Zr3Pd2PtZn3", "space_group": "P-62m", "property": "Bader charges", "method": {"name": "r²SCAN, with Bader's analysis of the density", "program": "our DFT code", "known_error": "In our tests on over 100 crystals, our DFT code's and VASP's mean charges of an element differed by 0.01 e in the median, and by about 0.3 e at most, in perchlorates, where our DFT code's match a calculation with all the electrons."}, "notes": ["A Bader charge is not an oxidation state: in a salt it's usually smaller, and in an alloy it also counts how the atoms share the space.", "Our own script averages the atoms' charges, and gives any maximum of the density on a bond between two like atoms of a non-metal or metalloid to those atoms.", "Electrons between the atoms, as in an electride, count as an atom's unless the density has a maximum there.", "The values leave out spin–orbit coupling."], "structure": {"cell": {"a": 7.155, "c": 3.514}, "sites": [["Zr", "3f", 0.3944, 0, 0], ["Pd", "2d", "1/3", "2/3", 0.5], ["Pt", "1a", 0, 0, 0], ["Zn", "3g", 0.7314, 0, 0.5]], "relaxed_in": "r²SCAN", "starting_structure": "a calculated one from the Open Quantum Materials Database"}, "values": {"mean_charges_e": {"Zr": 1.66, "Pd": -1.62, "Pt": -1.5, "Zn": -0.08}, "mean_basin_volumes_Å3": {"Zr": 14.3, "Pd": 22.6, "Pt": 22.8, "Zn": 14.9}}, "ground_state": {"method": "r²SCAN", "program": "our DFT code", "energy_above_hull_meV_per_atom": 35, "magnetic_order": "none"}, "run_times": {"this_property": ["Our DFT code, r²SCAN single point with Bader charges (9 atoms, 686 k-points): 35 s on 4 vCPUs (AMD EPYC)."]}}